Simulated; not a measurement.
{"formula": "CaPd3F9", "space_group": "Cc", "property": "effective masses", "method": {"name": "r²SCAN without spin–orbit coupling or phonons, as the bare bands' conductivity masses, averaged over each edge's carriers at 300 K", "program": "The DFT code and BoltzTraP2 26.3.1"}, "notes": ["A carrier's mass is the harmonic mean over directions.", "The distance to the next band is the least at one k-point, among the states within 0.1 eV of the edge.", "The moments are held in their order, which a real crystal may have lost at 300 K. Another order, even of nearly the same energy, can halve or double a heavy mass.", "Coordinates of k are in the reciprocal axes of the conventional cell.", "The remaining notes are on the crystal's structure and ground state.", "r²SCAN can choose the wrong magnetic order, or give one to a crystal that really has none."], "caution": "Some of these results are doubtful; see the notes after them.", "structure": {"cell": {"a": 16.417, "b": 4.981, "c": 11.683, "beta": 128.84}, "sites": [["Ca", "4a", 0, 0.1899, 0], ["Pd", "4a", 0.1072, 0.2924, 0.4019], ["Pd", "4a", 0.2497, 0.0762, 0.2641], ["Pd", "4a", 0.3819, 0.2529, 0.1188], ["F", "4a", 0.018, 0.4317, 0.7207], ["F", "4a", 0.08, 0.4317, 0.5409], ["F", "4a", 0.1229, 0.094, 0.2497], ["F", "4a", 0.158, 0.05, 0.0494], ["F", "4a", 0.2498, 0.4564, 0.0197], ["F", "4a", 0.3409, 0.1093, 0.4777], ["F", "4a", 0.3758, 0.0866, 0.2737], ["F", "4a", 0.3915, 0.3848, 0.9704], ["F", "4a", 0.4708, 0.4536, 0.7975]], "relaxed_in": "r²SCAN", "starting_structure": "a calculated one from the Alexandria database"}, "values": {"electron_mass_mₑ": 6.3, "electron_masses_by_direction_mₑ": {"at 9° from the normal to the bc plane": 3.4, "along b": 7.8, "at 9° from c": 20}, "electron_density_of_states_mass_mₑ": 7.1, "effective_density_of_conduction_states_at_300_K_per_cm3": 4.7e+20, "conduction_bottom_at": "zone-boundary point k = (0, 0, 0.5)", "distance_to_the_next_conduction_band_of_its_spin_eV": 0.17, "hole_mass_mₑ": 17, "hole_masses_by_direction_mₑ": {"at 22° from the normal to the ab plane": 11, "along b": 17, "along [10−1]": 33}, "hole_density_of_states_mass_mₑ": 12, "effective_density_of_valence_states_at_300_K_per_cm3": 9.9e+20, "valence_top_at": "zone-boundary point k = (0.5, 0.5, −0.5)", "distance_to_the_next_valence_band_of_its_spin_eV": 0.06}, "ground_state": {"method": "r²SCAN", "program": "dft", "energy_above_hull_meV_per_atom": 98, "magnetic_order": "antiferromagnetic"}, "notes_on_the_results": {"notes": ["The gap of these bands, 0.85 eV, is well under HSE06's, 2.20, so their edges may be other states than the real ones, or have other shapes.", "The remaining notes are on the crystal's structure and ground state.", "The crystal's relaxation moved far from the starting structure.", "Without a U, the gap in r²SCAN of a compound with moments on an open d shell can be several times too narrow."], "on_the_method": {"known_error": "We have no test on magnets or on bands as narrow as its electrons' and holes', whose masses depend strongly on the functional, and whose real carriers often hop as small polarons."}}, "run_times": {"this_property": ["r²SCAN single point with band energies, 5 runs (26 atoms, 120 k-points, spin-polarised): from 70 s (bands at 1 k-point) to 4.3 min (bands at 320 k-points) on 16 vCPUs (AMD EPYC), summing to 14 min.", "BoltzTraP2, band interpolation and Boltzmann transport (26 atoms, 18 bands, 350 irreducible k-points): 6 s on 4 vCPUs (AMD EPYC).", "Together these used 3.8 vCPU-hours."]}}